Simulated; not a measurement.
{"property": "charge levels of a point defect", "host": "wurtzite ZnO", "formula": "ZnO", "space_group": "P6_3mc", "defect": "Li on a site of Zn", "symbol": "Li_Zn", "method": "The defects' values and the gaps are calculated by DFT, and not measured. The main ones are the hybrid HSE06's, with PBE0's and r²SCAN's beside them where those were obtained. The program is the DFT code, a plane-wave PAW code, at 420 eV, with one mean-value k-point in each supercell. In every functional the cell is held at r²SCAN's lattice, and the host's sites and the distances between them are r²SCAN's. At each charge r²SCAN relaxed many starts in the small cell (sites, bonds made or broken, spins and random moves), and the best of those in the main cell. HSE06 then relaxed the best few at the charges that might be stable, with further starts where a carrier might settle on one atom. PBE0, whose gap is wider, relaxed HSE06's lowest states again. Charged cells have Kumagai and Oba's correction (Phys. Rev. B 89, 195205), by our own code, with the static permittivity. Band edges are the perfect crystal's in the same functional, a hybrid's from a coarse mesh plus r²SCAN's change to a fine one, and they aren't shifted to the measured gap. As a check of the size, r²SCAN's lowest structures were relaxed again in the large cell. There is no spin–orbit coupling, dispersion term or vibrational energy. Each run's spin is collinear and fixed. Open shells with no net spin were tried only on dangling bonds in a covalent crystal, or where some moments had turned over by themselves. Holes on separate anions were mostly tried only with parallel spins, so their net spin is undecided.", "known_error": "Against 60 measured levels of pairs, most of them in Si and none a deep one in an oxide, this method's HSE06 missed by 0.09 eV on average and by at most 0.42, so close levels or spins may be in the wrong order, and 14 of the 60 came out metastable or at or beyond a band's edge. Against 18 measured binding energies HSE06 missed by 0.21 eV on average and by at most 0.74, nearly always binding too strongly. Other functionals' values weren't checked against measurements. Levels in wide-gap oxides and nitrides are probably less sure, since they move with the share of exact exchange. The large cell moved about 95% of r²SCAN's levels and bindings by 0.09 eV or less, though it tends to move a layered host's further. Searching 61 defects again, with three times the random moves, found a lower state in HSE06 for 5 of them, by 0.2 to 0.5 eV, and at 7 of 183 stable charges.", "definitions": "Each charge has the lowest sites, shape and spin that were found for it, so a level may join states on unlike sites. Levels are thermodynamic. Stable charges, structures and unlabelled values are HSE06's. A level at or just beyond an edge is of a localised state, and may lie inside the real gap, above all where HSE06's is too narrow. Another functional's values are for the same charges, from its own valence band, and may lie outside its own gap. They're left out where no such state was obtained in it, or its lowest isn't counted. A state isn't counted if a carrier has over 30% of its weight spread on the far half of the atoms, so shallow, hydrogen-like levels are missing, and such a donor or acceptor shows as charged across the gap. Nor is one in which the host breaks down at an extreme charge, by joining its anions with more holes than the parts bring or by further atoms leaving their sites, though most that have a milder charge's shape do count, as do most pairs with v_O at +2. Such states weren't searched in full. A state's energy is its cell's less the perfect cell's, with its electrons exchanged at the valence band's top and no reservoir for its atoms. Its nearest atoms are in Å from its middle. An atom's moment is the spin in its share of the cell, which can be a neighbour's dangling bond's. A small v is a vacancy.", "notes_with_values_in_HSE06_unless_they_name_another_method": ["Some of these results are doubtful; see the notes after them."], "band_gap_eV": {"HSE06": 2.53, "PBE0": 3.21, "r2SCAN": 1.24}, "stable_charges_in_HSE06": [0, -1], "charge_transition_levels": [{"transition": "(0/-1)", "above_valence_band_eV": {"HSE06": 0.13, "PBE0": 0.5}, "below_conduction_band_in_HSE06_eV": 2.4}], "states": [{"method": "HSE06", "charge": 0, "stable_for_fermi_levels_eV": [0.0, 0.13], "net_spin_μB": 1, "structure": "One Li lies 0.31 Å from a 4-fold site of Zn, with 3 O at 1.88 to 1.89 Å. Its largest moments, in μB, are 0.77 on O.", "energy_eV": {"HSE06": 3115.916}, "of_which_Kumagai_Oba_correction_eV": 0, "nearest_atoms": ["Li 0.00 0.00 0.00", "O -1.36 -1.08 -0.72", "O 0.26 1.71 -0.73", "O 0.26 -0.15 1.86", "O 2.05 -1.19 -0.81"]}, {"method": "HSE06", "charge": -1, "stable_for_fermi_levels_eV": [0.13, 2.53], "net_spin_μB": 0, "structure": "One Li lies on a 4-fold site of Zn, with 4 O at 1.97 to 1.98 Å.", "energy_eV": {"HSE06": 3116.049}, "of_which_Kumagai_Oba_correction_eV": 0.273, "nearest_atoms": ["Li 0.00 0.00 0.00", "O 0.00 1.87 -0.63", "O 1.62 -0.94 -0.63", "O -1.62 -0.94 -0.63", "O 0.00 0.00 1.98"]}], "search": {"charges_tried": [-3, -2, -1, 0, 1], "r2SCAN_relaxations_in_the_small_cell": 175, "r2SCAN_relaxations_in_the_main_cell": 5, "HSE06_relaxations": 11}, "host_crystal": {"lattice": "relaxed in r²SCAN", "primitive_cell_Å": ["3.2351 0.0000 0.0000", "-1.6176 2.8017 0.0000", "0.0000 0.0000 5.2112"], "atoms_Å": ["Zn 0.0000 1.8678 5.2096", "Zn 1.6176 0.9339 2.6040", "O 0.0000 1.8678 1.9767", "O 1.6176 0.9339 4.5823"], "static_permittivity_in_r2SCAN_xx_yy_zz": [8.8, 8.8, 9.7], "supercells": {"small": {"atoms": 72, "nearest_image_Å": 10}, "main": {"atoms": 140, "nearest_image_Å": 12.4, "matrix": [[2, 4, -1], [1, -3, -1], [-4, -3, -1]], "k_point": [0.23, -0.23, 0.25]}, "large": {"atoms": 280, "nearest_image_Å": 16}}}, "notes_on_the_results": {"notes_with_values_in_HSE06_unless_they_name_another_method": ["Li_Zn(0) has a state whose carrier is too diffuse for this cell (36% of it is on the far half of the atoms), which isn't counted. As the cell gives it, it would be stable by up to 0.06 eV, so a level near that band may be missing.", "HSE06 probably holds Li_Zn's hole far too weakly. Published DFT with a correction for holes (Lany and Zunger, 2009, arXiv:0905.0018) finds a deep acceptor, with the hole on one O and (0/-1) at 0.86 eV above the valence band. If so, whatever rests on neutral Li_Zn, or on a Fermi level at that band, is off by as much as the levels differ."]}, "run_times": ["search of many r²SCAN relaxations, four at a time, in the small cell, 5 runs (72 atoms): 298 to 686 s each on 16 vCPUs (AMD EPYC).", "r²SCAN relaxation, in the main cell, 6 runs: 40 to 93 s each on 8 vCPUs (AMD EPYC).", "HSE06 band edges, in the primitive cell (4 atoms): 8 s on 32 vCPUs (AMD EPYC).", "r²SCAN band edges, in the primitive cell, 2 runs (4 atoms): 5 to 10 s each on 32 vCPUs (AMD EPYC).", "HSE06 relaxation, in the main cell, 12 runs: 5 to 25 s each on one H100.", "r²SCAN relaxation, in the large cell: 57 s on 32 vCPUs (AMD EPYC).", "r²SCAN relaxation, in the large cell: 5 s on one H100.", "PBE0 relaxation, in the main cell, 3 runs: 5 to 13 s each on one H100.", "PBE0 band edges, in the primitive cell (4 atoms): 7 s on 32 vCPUs (AMD EPYC)."]}